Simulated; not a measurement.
{"formula": "NiCrO4", "space_group": "Cmcm", "property": "orbital make-up of the electronic states", "method": {"name": "r²SCAN+U (U = 2.4 eV on Ni and 1 eV on Cr), with Löwdin's projections of the states", "program": "our DFT code", "known_error": "In our tests on eleven compounds of Cr to Ni, VASP's U, which acts on other orbitals than our DFT code's, gave the d states 1 to 9 points more of the valence edge, in one made the lowest empty state another band's, and moved the d states' centre up by up to 0.4 eV and the anion's p down by up to 0.6 in the five where those were compared, while another choice of orbitals often changes a share by 10 to 60% of itself."}, "notes": ["Our DFT code projects the states on free atoms' orbitals, made orthogonal by Löwdin's method, and our own script averages over energy, so counts and shares are approximate.", "A shell's centre is the mean energy of the middle 80% of its filled states, over all its element's atoms, and its marks are the means around their 10% and 90% points. Its count includes its share of the bonds, so a formally empty shell has one too.", "What a shell has below the lowest energy that is counted, as in the 2s bands of N, O and F, is left out, so its count can be short.", "Energies are from the valence-band top, and states are counted down to −12 eV. A shell may have gaps between its marks, so its centre is a mean and needn't be a level. Weight in a distant band can pull a mark far out, and the centre too.", "The U lowers the filled states of the shell that it acts on and raises the empty ones, so these figures depend on its size.", "The shares of the highest filled and the lowest empty state are means over any states that are degenerate with them. Those within 0.3 eV can differ, since a flatter band nearby can outweigh that state.", "The rest of the states lies in shells that aren't named, such as most elements' outer s, or in no orbital, as between the atoms. Most metals' empty p shells aren't projected on, so their neighbours' counts and shares take in part of that weight.", "The remaining notes are on the crystal's structure and ground state.", "In our tests on oxides of divalent Mn or Ni, the gap in r²SCAN with a U was mostly too narrow, by up to 1.8 eV.", "r²SCAN+U can choose the wrong magnetic order, or give one to a crystal that really has none."], "values": {"filled_shells": {"Ni 3d": {"electrons_per_atom": 8.1, "centre_eV": -2.52, "lower_mark_eV": -5.2, "upper_mark_eV": -0.7}, "Cr 3d": {"electrons_per_atom": 3.9, "centre_eV": -4.07, "lower_mark_eV": -5.5, "upper_mark_eV": -2.0}, "O 2p": {"electrons_per_atom": 4.8, "centre_eV": -2.85, "lower_mark_eV": -5.2, "upper_mark_eV": -0.7}}, "shares_within_0.3_eV_of_the_valence_band_top_percent": {"O 2p": 71, "Ni 3d": 25, "Cr 3d": 2, "the rest": 2}, "shares_within_0.3_eV_of_the_conduction_band_bottom_percent": {"Cr 3d": 53, "O 2p": 33, "Ni 3d": 7, "the rest": 7}, "shares_of_the_highest_filled_state_percent": {"O 2p": 71, "Ni 3d": 27, "Cr 3d": 1, "the rest": 1}, "shares_of_the_lowest_empty_state_percent": {"Cr 3d": 59, "O 2p": 30, "Ni 3d": 3, "the rest": 8}}, "structure": {"cell": {"a": 5.466, "b": 8.221, "c": 6.171}, "sites": [["Ni", "4a", 0, 0, 0], ["Cr", "4c", 0, 0.3578, 0.25], ["O", "8f", 0, 0.2438, 0.0383], ["O", "8g", 0.254, 0.4746, 0.25]], "relaxed_in": "r²SCAN+U (U = 2.4 eV on Ni and 1 eV on Cr)", "starting_structure": "a measured one from the Crystallography Open Database"}, "ground_state": {"method": "r²SCAN+U", "program": "our DFT code", "energy_above_hull_meV_per_atom": 0, "magnetic_order": "antiferromagnetic"}, "run_times": {"this_property": ["Our DFT code, r²SCAN+U single point with density of states (24 atoms, 60 k-points, 630-point k-mesh for the density of states, spin-polarised): 40 s on 16 vCPUs (AMD EPYC)."]}}